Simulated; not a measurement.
{"formula": "Cs2NaSbCl6", "space_group": "Fm-3m", "property": "Bader charges", "method": {"name": "r²SCAN+rVV10, with Bader's analysis of the density", "program": "our DFT code", "known_error": "In our tests on over 100 crystals, our DFT code's and VASP's mean charges of an element differed by 0.01 e in the median, and by about 0.3 e at most, in perchlorates, where our DFT code's match a calculation with all the electrons."}, "notes": ["A Bader charge is not an oxidation state: in a salt it's usually smaller, and in an alloy it also counts how the atoms share the space.", "Our own script averages the atoms' charges, and gives any maximum of the density on a bond between two like atoms of a non-metal or metalloid to those atoms.", "The values leave out spin–orbit coupling.", "The remaining notes are on the crystal's structure and ground state.", "The gap of a halide in r²SCAN+rVV10 is typically 25 to 35% too narrow, by our tests."], "structure": {"cell": {"a": 10.676}, "sites": [["Cs", "8c", 0.25, 0.25, 0.25], ["Na", "4a", 0, 0, 0], ["Sb", "4b", 0.5, 0.5, 0.5], ["Cl", "24e", 0.2529, 0, 0]], "relaxed_in": "r²SCAN+rVV10", "starting_structure": "a calculated one from the Materials Project"}, "values": {"mean_charges_e": {"Cs": 0.89, "Na": 0.88, "Sb": 1.72, "Cl": -0.73}, "mean_basin_volumes_Å3": {"Cs": 38.9, "Na": 8.6, "Sb": 17.8, "Cl": 33.3}}, "ground_state": {"method": "r²SCAN+rVV10", "program": "our DFT code", "energy_above_hull_meV_per_atom": 0, "magnetic_order": "none"}, "run_times": {"this_property": ["Our DFT code, r²SCAN+rVV10 single point with Bader charges (10 atoms, 5×5×5 k-mesh): 39 s on 4 vCPUs (Intel Xeon)."]}}